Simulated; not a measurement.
{"material": "amorphous As₁₄Se₈₆", "nominal_atomic_percent": {"As": 14.0, "Se": 86.0}, "how_its_cells_were_made": "A learned potential (a NEP) cooled 6 melts of about 100 atoms (starting temperature 1200 K) at 0.7 K/ps, under 0.3 GPa, and another, PET-MAD, annealed them. VASP, in r²SCAN+rVV10 without spin, then relaxed each glass's atoms and volume at 0 K. The melts were cooled under a load, which was chosen to bring six trial glasses near their measured densities. So fast a quench leaves more disorder than a real glass has, and the composition may really crystallise or unmix.", "cell": "Number 4 of 6. One cell's values scatter about the glass's.", "atoms_in_the_cell": {"As": 14, "Se": 86}, "structure": {"method": "A learned potential's quench, last relaxed in r²SCAN+rVV10 by our DFT code.", "cubic_cell_side_angstrom": 14.592, "positions_angstrom": {"As": [[11.24, 11.38, 10.71], [2.6, 2.52, 12.7], [3.87, 4.53, 6.26], [9.89, 13.62, 8.72], [11.67, 0.29, 4.07], [8.0, 0.92, 3.4], [6.56, 2.21, 13.63], [1.75, 14.48, 4.19], [1.74, 3.6, 8.44], [5.07, 6.61, 8.93], [12.71, 2.54, 9.88], [6.32, 10.93, 12.67], [11.7, 4.64, 2.92], [8.4, 6.86, 10.73]], "Se": [[13.92, 5.5, 2.54], [13.44, 7.83, 2.27], [13.12, 1.16, 5.77], [6.64, 6.57, 14.43], [7.82, 13.08, 3.32], [8.89, 10.98, 6.59], [11.74, 4.88, 5.35], [2.55, 10.7, 7.82], [9.88, 3.4, 11.79], [6.58, 2.35, 6.86], [5.23, 11.84, 5.73], [2.83, 5.77, 4.49], [1.26, 12.94, 11.8], [6.91, 8.89, 3.76], [10.15, 10.37, 2.06], [2.88, 6.93, 9.93], [12.36, 14.12, 0.03], [12.22, 4.6, 8.66], [0.08, 1.83, 8.71], [10.34, 5.66, 0.06], [12.87, 10.15, 12.03], [4.11, 4.46, 12.82], [7.21, 3.88, 8.53], [1.43, 9.44, 4.63], [0.99, 12.86, 2.5], [7.96, 4.8, 11.94], [14.28, 10.96, 5.06], [13.3, 9.93, 6.96], [0.82, 5.39, 7.0], [3.0, 5.1, 0.22], [7.85, 12.57, 11.73], [8.14, 0.45, 14.33], [8.93, 12.25, 1.4], [8.41, 9.83, 8.58], [4.78, 5.84, 3.16], [11.71, 6.04, 10.4], [9.0, 1.38, 11.07], [9.31, 1.5, 1.47], [9.46, 4.69, 5.84], [5.92, 11.88, 0.44], [3.93, 1.34, 11.04], [10.29, 6.5, 2.3], [3.52, 8.44, 13.51], [14.13, 8.94, 10.39], [4.9, 9.99, 4.37], [13.55, 3.38, 12.0], [12.55, 7.87, 6.17], [11.42, 12.79, 5.27], [0.75, 1.6, 2.86], [12.91, 11.82, 0.11], [10.31, 8.2, 5.37], [4.81, 11.18, 7.98], [3.72, 12.62, 0.16], [2.72, 2.41, 6.58], [0.97, 8.72, 2.39], [14.45, 0.53, 14.39], [3.91, 0.39, 1.19], [12.37, 11.15, 2.3], [13.78, 6.79, 11.24], [1.15, 4.12, 11.63], [9.13, 6.86, 6.84], [2.89, 11.58, 2.2], [5.16, 4.31, 9.63], [5.17, 0.37, 12.77], [5.81, 3.69, 5.04], [6.12, 7.63, 10.88], [7.06, 4.8, 1.31], [4.07, 0.02, 3.45], [9.78, 1.49, 4.93], [0.24, 0.5, 12.07], [10.88, 7.52, 13.36], [5.1, 8.27, 0.6], [9.33, 1.35, 8.7], [1.54, 7.42, 8.09], [4.44, 11.67, 11.62], [9.89, 11.86, 12.68], [8.82, 8.37, 12.62], [0.07, 12.31, 9.91], [1.41, 12.76, 8.05], [11.99, 13.35, 7.46], [6.48, 6.75, 4.59], [5.65, 2.86, 1.19], [1.75, 6.93, 14.12], [8.21, 13.17, 7.12], [10.51, 9.38, 9.52], [14.12, 2.85, 4.47]]}}, "density": {"method": "The volume that VASP's r²SCAN+rVV10 gave after the learned potential's quench.", "known_error": "It was about 4% under the measured density in 32 chalcogenide glasses and films.", "g_per_cm3": 4.19}, "thermal_conductivity": {"method": "Calculated by the harmonic theory of Allen and Feldman, in r²SCAN+rVV10 without spin, by our plane-wave PAW DFT code. That relaxed the cell's atoms again at its volume, to 0.003 eV/Å, and found its force constants by perturbation theory, at 300 eV and Γ. They were interpolated to 4×4×4 wavevectors, with the long-ranged forces of the Born charges. A mode's diffusivity sums its couplings to the others by the heat flux, and we gave that sum's delta function a Gaussian's standard deviation of 0.35 meV, which is four spacings of the lower half of the modes. The modes have Bose–Einstein statistics, and the structure is frozen at every temperature. Anharmonicity, the long free paths of sound waves, any electrons' heat and a film's interfaces are left out.", "known_error": "It usually reads low, and it failed its check on changes. For about 35 chalcogenide glasses and films at room temperature, it gave a median of about 0.75 of the measured value, and 0.6 to 1.15 for eight in ten. Most bulk selenides read about 0.7, as did Ge₂Sb₂Te₅, the best-measured film, while one laboratory's films and two Te-rich glasses mostly read high. It followed the changes among bulk Ge–Ga–Se glasses, but among like tellurides it did worse than assuming none. Other temperatures are unchecked, and many such glasses soften or crystallise below 600 K.", "cautions": ["Some of these results are doubtful; see the notes after them."], "at_300_k_w_per_m_k": 0.125, "along_x_y_and_z_at_300_k_w_per_m_k": [0.129, 0.125, 0.121], "by_temperature_w_per_m_k": {"100 K": 0.115, "150 K": 0.121, "200 K": 0.123, "250 K": 0.124, "300 K": 0.125, "400 K": 0.126, "500 K": 0.126, "600 K": 0.126}, "notes_on_the_results": {"cautions": ["In this cell, some interpolated modes away from Γ are imaginary, and are left out."]}}, "dielectric_response": {"method": "Perturbation theory in r²SCAN+rVV10 by our DFT code, on one shifted k-point, with the ions' part from the harmonic modes at Γ. One soft mode can dominate that part in a cell.", "known_error": "These weren't checked against measurements, and defect levels in a quenched cell's gap can inflate them. In 99 chalcogenide cells the electronic constant was a median 6% above that of a method in VASP, and the static one 9%.", "electronic_dielectric_constant": 7.43, "static_dielectric_constant": 9.83, "mean_born_charges_e": {"As": 1.44, "Se": -0.23}}, "run_times": ["r²SCAN+rVV10 relaxation, perturbation theory with a field and Allen–Feldman sums in our DFT code (100 atoms): 1,296 s on 16 vCPUs (AMD EPYC)."]}